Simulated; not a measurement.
{"formula": "Hg3BeTe4", "space_group": "I-42m", "property": "point defect", "of": {"defect": "Te vacancy"}, "method": {"name": "DD-RSH-CAM supercell at one k-point, with the atoms held where r²SCAN+rVV10 left them after a search in PBEsol, and corrected for its size", "program": "VASP 6.6.1, with our DFT code for the band gap and the permittivities, and pydefect 0.10.1 for the correction", "known_error": "Seven anion vacancies' levels were 0.2 eV from measured ones on average."}, "notes": ["Those differ slightly, which adds to the error of any difference between the runs, and can by itself fail a check.", "Charges from +2 to −4 were calculated, in a supercell of 48 atoms whose images lie 11.8 Å apart. There, at one mean-value k-point, away from Γ, VASP relaxed 22 defect structures with PBEsol, and then, with r²SCAN+rVV10, the best at each charge that the defect held. A relaxation stops, often at its first step in the second functional, once it is predicted to gain under 4 meV more in the first or 8 meV in the second, and that gain is counted. One that runs out of steps may have up to 50 meV left. The size correction (after Kumagai and Oba) uses a static permittivity taken as 17.2 to 18.2 by axis. In our DFT code's perturbation theory with r²SCAN a polar vibration is too near zero in frequency to fix the permittivity, and that vibration is taken as real and very soft. That functional gives this crystal a direct gap of only 0.47 eV, so the permittivity is a rough one, from a coarse k-mesh that avoids the points of high symmetry.", "VASP then ran DD-RSH-CAM on four of the defect's structures and on the perfect cell, with the atoms held. Those are the states that were stable in r²SCAN or might become so, and the hybrid hasn't tested any other charge. The valence-band top is the perfect cell's highest level, moved by r²SCAN's step from its k-point to the true top, and the gap of 1.0 eV is DD-RSH-CAM's by our DFT code. These values leave out spin–orbit coupling, which narrows the ground state's gap by 0.25 eV. DD-RSH-CAM's share of exact exchange falls from 100% at short range to 9% at long range, which is the inverse of the crystal's electronic permittivity, and is half way between at 0.4 Å.", "The remaining notes are on the crystal's structure and ground state.", "The ground state's two gaps alone don't show whether spin–orbit coupling has inverted the bands.", "With spin–orbit coupling a gap in r²SCAN+rVV10 is usually too narrow, unless the bands are inverted, so it needn't be nearer the real one than the gap without."], "caution": "Some of these results are doubtful; see the notes after them.", "structure": {"cell": {"a": 6.3, "c": 12.514}, "sites": [["Hg", "2a", 0, 0, 0], ["Hg", "4d", 0, 0.5, 0.25], ["Be", "2b", 0, 0, 0.5], ["Te", "8i", 0.2239, 0.2239, 0.3861]], "relaxed_in": "r²SCAN+rVV10", "starting_structure": "a calculated one from the Alexandria database"}, "values": {"host_band_gap_eV": 1.04, "stable_charges": [2, 0, -2], "further_charges_may_be_stable": true, "transition_levels": [{"charges": "+2/0", "above_valence_band_eV": 0.42, "below_conduction_band_eV": 0.62}, {"charges": "0/-2", "above_valence_band_eV": 0.95, "below_conduction_band_eV": 0.09}]}, "ground_state": {"method": "r²SCAN+rVV10", "program": "our DFT code", "energy_above_hull_meV_per_atom": 14, "magnetic_order": "none"}, "notes_on_the_results": {"notes": ["As the Fermi level rises through the gap, the defect's charge goes from +2 to 0, then −2. (+2/0) lies 0.42 eV above the valence-band top and 0.62 eV below the conduction-band bottom. It takes more than one electron at once, and there the charge +1 lies at most 0.42 eV higher (which is what a free hole adds to the charge of 0), so the size of any negative U isn't known. (0/−2) lies 0.95 eV above the valence-band top and 0.09 eV below the conduction-band bottom. It takes more than one electron at once (negative U), and there the charge −1 lies 0.28 eV higher.", "Counting from the valence-band top, the study from r²SCAN+rVV10's energies, in HSE06's gap of 0.9 eV, has (+2/0) at 0.18 eV; (0/−2) at 0.69 eV. That puts (+2/0) 0.69 eV and (0/−2) 0.17 eV below HSE06's conduction-band bottom.", "At a charge of +2, its nearest Be (at first 2.45 Å away) moves about 0.6 Å outwards, and its 3 nearest Hg (at first 2.81 to 2.84 Å away) move about 0.65 Å outwards. At a charge of 0, one Hg atom nearby moves 2.2 Å, into the empty site, and then has 1 Hg at 3.06 Å, 1 Be at 3.33 Å and 1 Te at 3.72 Å. At a charge of −2, one Hg atom nearby moves 2.2 Å towards the site, and then has 1 Be at 2.41 Å and 1 Hg at 3.07 Å, while one other Hg atom moves 1.6 Å.", "That near the conduction-band bottom, and at so high a charge, (0/−2) may not lie in the gap at all, given the error of the correction for the cell's size.", "At a charge of 0 it has in effect become Hg on Te's site beside a vacancy of Hg. No barrier to that change was calculated, so a plain vacancy may persist, with other levels. Only the nearest neighbours are listed, so longer bonds may be left out.", "The remaining notes are on the crystal's structure and ground state.", "In r²SCAN+rVV10, a gap as narrow as this crystal's is often half the real one, or less."]}, "run_times": {"this_property": ["Our DFT code, r²SCAN DFPT permittivity and Born charges with their ground state (8 atoms, 147 k-points, further k-points of its own for the field's response): 54 s on 16 vCPUs (AMD EPYC).", "Our DFT code, RPA@r²SCAN dielectric matrix at one q-point with its ground state (8 atoms, 4 k-points, 1,036 empty bands, 150 eV screening cutoff): 51 s on 16 vCPUs (Intel Xeon).", "Our DFT code, DD-RSH-CAM single point (8 atoms, 75 k-points): 51 s on 16 vCPUs (Intel Xeon).", "Our DFT code, DD-RSH-CAM's screened stand-in single point with band energies (8 atoms, 75 k-points, bands at 1 k-point): 2.1 min on 16 vCPUs (Intel Xeon).", "Our DFT code, r²SCAN single point, 2 runs (8 atoms): 12 s (147 k-points) and 16 s (36 k-points) on 4 vCPUs.", "Our DFT code, r²SCAN single point with band energies, 2 runs (8 atoms, 5×5×5 k-mesh): 13 s (bands at 3 k-points) and 28 s (bands at 61 k-points) on 4 vCPUs (AMD EPYC).", "Our DFT code, HSE06 single point with band energies (8 atoms, 75 k-points, bands at 1 k-point): 71 s on 16 vCPUs (Intel Xeon).", "Our DFT code, r²SCAN single point with band energies (8 atoms, 75 k-points, bands at 4 k-points): 10 s on 4 vCPUs (Intel Xeon).", "Our DFT code, r²SCAN DFPT permittivity and Born charges with their ground state (8 atoms, 32 k-points): 6.8 min on 4 vCPUs (Intel Xeon).", "Our DFT code, r²SCAN DFPT Γ-point phonons with their ground state (8 atoms, 32 k-points): 15 min on 4 vCPUs (Intel Xeon).", "pydefect, finite-size charge corrections, 29 runs: 1 to 4 s each on 4 vCPUs, summing to 76 s.", "Its runs, timed or not, include those on the perfect crystal, and the semilocal search for the defect's structures."]}}